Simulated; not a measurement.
{"formula": "C12H13BrO3", "space_group": "P2_1", "property": "band gap under pressure", "method": {"name": "r²SCAN+rVV10, from cells of slightly less and more volume with the shape and atoms relaxed, at 0 K", "program": "dft", "known_error": "In our tests of r²SCAN on nine mostly stiff crystals without moments, the gap's dE/d ln V was on average 1.0 eV from the measured one and its dE/dP 7 meV per GPa, though a soft crystal's error per GPa can be many times that."}, "notes": ["Its molecules, chains or layers are only weakly bound to one another, so the modulus, and any slope per GPa, is rough.", "The remaining notes are on the crystal's structure and ground state.", "In a crystal of molecules, the gap in r²SCAN+rVV10 was typically 35 to 45% narrower than by G₀W₀ in our tests."], "caution": "Some of these results are doubtful; see the notes after them.", "values": {"gap_slope_with_pressure_meV_per_GPa": -67.9, "gap_slope_with_log_volume_eV": 0.92, "least_direct_gap_slope_with_log_volume_eV": 0.93, "hydrostatic_bulk_modulus_GPa": 13.6}, "structure": {"cell": {"a": 5.681, "b": 7.561, "c": 12.499, "beta": 100.33}, "sites": [["C", "2a", 0.0151, 0, 0.2008], ["C", "2a", 0.0562, 0.1088, 0.1164], ["C", "2a", 0.0501, 0.6658, 0.2257], ["C", "2a", 0.0776, 0.4556, 0.3897], ["C", "2a", 0.0992, 0.7462, 0.9212], ["C", "2a", 0.1814, 0.5346, 0.7494], ["C", "2a", 0.1765, 0.8454, 0.2352], ["C", "2a", 0.2096, 0.5517, 0.3103], ["C", "2a", 0.2964, 0.7744, 0.8724], ["C", "2a", 0.3257, 0.6508, 0.4963], ["C", "2a", 0.3386, 0.6717, 0.7854], ["C", "2a", 0.3692, 0.6877, 0.3826], ["H", "2a", 0.0279, 0.6109, 0.1438], ["H", "2a", 0.0656, 0.8295, 0.9873], ["H", "2a", 0.1133, 0.9353, 0.6416], ["H", "2a", 0.128, 0.181, 0.7537], ["H", "2a", 0.1001, 0.2214, 0.4583], ["H", "2a", 0.2116, 0.0867, 0.0787], ["H", "2a", 0.2114, 0.4549, 0.6809], ["H", "2a", 0.3218, 0.8443, 0.1873], ["H", "2a", 0.3134, 0.457, 0.2726], ["H", "2a", 0.3247, 0.7714, 0.5438], ["H", "2a", 0.4578, 0.5589, 0.5397], ["H", "2a", 0.4924, 0.6954, 0.747], ["H", "2a", 0.4412, 0.179, 0.624], ["O", "2a", 0.0898, 0.5738, 0.4803], ["O", "2a", 0.1956, 0.2972, 0.4193], ["O", "2a", 0.2775, 0.8585, 0.3481], ["Br", "2a", 0.4844, 0.4555, 0.0693]], "relaxed_in": "r²SCAN+rVV10", "starting_structure": "a measured one from the Crystallography Open Database"}, "ground_state": {"method": "r²SCAN+rVV10", "program": "dft", "energy_above_hull_meV_per_atom": 213, "band_gap_eV": 4.28, "magnetic_order": "none"}, "notes_on_the_results": {"notes": ["With 2% less and more volume (steps of 0.02 in ln V), and the shape and atoms relaxed, the pressure changes by +0.30 and −0.25 GPa, which is a bulk modulus of 13.6 GPa. Each 1% of volume changes a by 0.46%, b by 0.17% and c by 0.40%, and the angles too.", "The r²SCAN+rVV10 gap changes by −19 meV when squeezed and by +18 meV when stretched, so dE/d ln V is 0.92 eV and dE/dP is −67.9 meV per GPa.", "The gap stays direct, so the least direct gap has nearly the same slope.", "A slope of under 1 eV in the volume is within the method's error, so even its sign is unsure.", "The remaining notes are on the crystal's structure and ground state.", "Its volume ends 7% smaller than in the measured structure from which it began. The calculation leaves out thermal and zero-point expansion."]}, "run_times": {"this_property": ["r²SCAN+rVV10 relaxation in a fixed cell, 9 runs (58 atoms, 72 k-points): from 34 s (2 steps) to 3.3 min (10 steps) on 16 vCPUs (Intel Xeon), summing to 16 min.", "r²SCAN+rVV10 single point with band energies, 3 runs (58 atoms, 24 k-points): from 25 s (bands at 35 k-points) to 50 s (bands at 36 k-points) on 16 vCPUs (Intel Xeon), summing to 1.9 min.", "Together these used 4.8 vCPU-hours."]}}